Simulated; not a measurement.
{"formula": "Lu(TeO3)F", "space_group": "P2_1/m", "property": "band gap", "method": {"name": "HSE06, without phonons or spin–orbit coupling, but for the values that name the coupling", "program": "dft", "known_error": "In our tests on crystals other than halides to which it gave 4 to 6 eV, HSE06 missed 14 measured band gaps by 0.4 eV on average, nearly always too narrow, and 28 edges of absorption by as much, either way."}, "notes": ["The change that spin–orbit coupling makes to the gap is from HSE06 made self-consistent with it.", "Coordinates of k are in the reciprocal axes of the conventional cell."], "structure": {"cell": {"a": 4.324, "b": 6.961, "c": 6.717, "beta": 92.51}, "sites": [["Lu", "2e", 0.0379, 0.25, 0.1181], ["Te", "2e", 0.7915, 0.25, 0.6449], ["O", "2e", 0.0777, 0.25, 0.4495], ["O", "4f", 0.038, 0.5666, 0.1767], ["F", "2e", 0.5353, 0.25, 0.1192]], "relaxed_in": "r²SCAN", "starting_structure": "a calculated one, made by putting other elements into a structure from the Materials Project or the Crystallography Open Database and relaxing it with the learned potential PET-OMat"}, "values": {"band_gap_eV": 4.48, "gap_type": "indirect", "valence_top_at": "zone-boundary point k = (0.5, 0.5, 0)", "conduction_bottom_at": "zone-boundary point k = (0.5, 0, −0.5)", "least_direct_gap_eV": 4.57, "least_direct_gap_at": "zone-boundary point k = (0.5, 0, −0.5)", "band_gap_with_spin_orbit_eV": 4.47, "least_direct_gap_with_spin_orbit_eV": 4.56}, "ground_state": {"method": "r²SCAN", "program": "dft", "energy_above_hull_meV_per_atom": 18, "band_gap_eV": 3.55, "band_gap_with_spin_orbit_eV": 3.52, "magnetic_order": "none"}, "run_times": {"this_property": ["HSE06 single point with band energies, 2 runs (12 atoms): 8 s (36 k-points, bands at 4 k-points) and 23 s (20 k-points, bands at 3 k-points) on 16 vCPUs.", "HSE06+SOC single point with band energies (12 atoms, 20 k-points, bands at 3 k-points): 2.3 min on 16 vCPUs (Intel Xeon).", "Together these used 46 vCPU-minutes."]}}